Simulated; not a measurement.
{"formula": "MgAl2Si6O16", "space_group": "P1", "property": "electric field gradients and quadrupole couplings", "method": {"name": "r²SCAN", "program": "dft", "known_error": "In our tests on 74 crystals, 83 quadrupole couplings of various elements lay typically 10% from the measured ones, and within 25% four times in five, though small ones can be far off."}, "notes": ["The gradients are for atoms at rest. Vzz is the tensor's principal value of largest size. A coupling is the size of eQVzz/h, for the isotope's tabulated quadrupole moment Q (Stone, IAEA, INDC(NDS)-0833, 2021). A site's number counts its element's sites in the structure's order.", "The remaining notes are on the crystal's structure and ground state.", "The gap in r²SCAN is typically 20 to 30% too narrow, by our tests."], "caution": "Some of these results are doubtful; see the notes after them.", "structure": {"cell": {"a": 5.103, "b": 8.197, "c": 8.265, "alpha": 88.02, "beta": 89.12, "gamma": 85.61}, "sites": [["Mg", "1a", -0.0093, -0.0064, 0.0057], ["Al", "1a", 0.0727, 0.0368, 0.6625], ["Al", "1a", 0.7637, 0.7348, 0.1913], ["Si", "1a", 0.1948, 0.4015, 0.5255], ["Si", "1a", 0.2683, 0.2539, 0.189], ["Si", "1a", 0.267, 0.8916, 0.3342], ["Si", "1a", 0.5765, 0.8895, 0.831], ["Si", "1a", 0.7009, 0.5427, 0.6767], ["Si", "1a", 0.765, 0.3877, 0.029], ["O", "1a", 0.0564, 0.8386, 0.2008], ["O", "1a", 0.1326, 0.2325, 0.6097], ["O", "1a", 0.1253, 0.9094, 0.5055], ["O", "1a", 0.2293, 0.3823, 0.3297], ["O", "1a", 0.2721, 0.9643, 0.8332], ["O", "1a", 0.343, 0.071, 0.2556], ["O", "1a", 0.4622, 0.464, 0.593], ["O", "1a", 0.4892, 0.3058, 0.0601], ["O", "1a", 0.5293, 0.7732, 0.3385], ["O", "1a", 0.6112, 0.7278, 0.7257], ["O", "1a", 0.6708, 0.8537, 0.0152], ["O", "1a", 0.7875, 0.4357, 0.8398], ["O", "1a", 0.7772, 0.0251, 0.7731], ["O", "1a", 0.8087, 0.5334, 0.1419], ["O", "1a", 0.9533, 0.5393, 0.5555], ["O", "1a", 0.9974, 0.2367, 0.0783]], "relaxed_in": "r²SCAN", "starting_structure": "a calculated one from the Alexandria database"}, "values": {"sites": {"Mg": {"Vzz_1e21_V_per_m2": -1.5, "asymmetry": 0.32, "isotope": "25Mg", "quadrupole_coupling_size_MHz": 7.2, "highest_NQR_line_MHz": 2.12}, "Al1": {"Vzz_1e21_V_per_m2": 2.76, "asymmetry": 0.15, "Vzz_axis": "at 84° to its shortest bond (to O)", "isotope": "27Al", "quadrupole_coupling_size_MHz": 9.8, "highest_NQR_line_MHz": 2.93}, "Al2": {"Vzz_1e21_V_per_m2": 3.03, "asymmetry": 0.52, "Vzz_axis": "at 83° to its shortest bond (to O)", "isotope": "27Al", "quadrupole_coupling_size_MHz": 10.8, "highest_NQR_line_MHz": 3.08}, "Si1": {"Vzz_1e21_V_per_m2": -1.5, "asymmetry": 0.59}, "Si2": {"Vzz_1e21_V_per_m2": 2.38, "asymmetry": 0.25}, "Si3": {"Vzz_1e21_V_per_m2": 3.68, "asymmetry": 0.85}, "Si4": {"Vzz_1e21_V_per_m2": -1.04, "asymmetry": 0.78}, "Si5": {"Vzz_1e21_V_per_m2": 1.54, "asymmetry": 0.41}, "Si6": {"Vzz_1e21_V_per_m2": 2.85, "asymmetry": 0.8}, "O1": {"Vzz_1e21_V_per_m2": 5.05, "asymmetry": 0.85, "isotope": "17O", "quadrupole_coupling_size_MHz": 3.13, "highest_NQR_line_MHz": 0.847}, "O2": {"Vzz_1e21_V_per_m2": 7.15, "asymmetry": 0.1, "isotope": "17O", "quadrupole_coupling_size_MHz": 4.43, "highest_NQR_line_MHz": 1.33}, "O3": {"Vzz_1e21_V_per_m2": 6.53, "asymmetry": 0.17, "isotope": "17O", "quadrupole_coupling_size_MHz": 4.04, "highest_NQR_line_MHz": 1.21}, "O4": {"Vzz_1e21_V_per_m2": 9.54, "asymmetry": 0.07, "isotope": "17O", "quadrupole_coupling_size_MHz": 5.91, "highest_NQR_line_MHz": 1.77}, "O5": {"Vzz_1e21_V_per_m2": 5.45, "asymmetry": 0.97, "isotope": "17O", "quadrupole_coupling_size_MHz": 3.38, "highest_NQR_line_MHz": 0.897}, "O6": {"Vzz_1e21_V_per_m2": 8.9, "asymmetry": 0.07, "isotope": "17O", "quadrupole_coupling_size_MHz": 5.51, "highest_NQR_line_MHz": 1.65}, "O7": {"Vzz_1e21_V_per_m2": 10.2, "asymmetry": 0.06, "isotope": "17O", "quadrupole_coupling_size_MHz": 6.32, "highest_NQR_line_MHz": 1.89}, "O8": {"Vzz_1e21_V_per_m2": 9.13, "asymmetry": 0.05, "isotope": "17O", "quadrupole_coupling_size_MHz": 5.65, "highest_NQR_line_MHz": 1.7}, "O9": {"Vzz_1e21_V_per_m2": 6.34, "asymmetry": 0.17, "isotope": "17O", "quadrupole_coupling_size_MHz": 3.92, "highest_NQR_line_MHz": 1.17}, "O10": {"Vzz_1e21_V_per_m2": 9.97, "asymmetry": 0.03, "isotope": "17O", "quadrupole_coupling_size_MHz": 6.17, "highest_NQR_line_MHz": 1.85}, "O11": {"Vzz_1e21_V_per_m2": 5.57, "asymmetry": 0.37, "isotope": "17O", "quadrupole_coupling_size_MHz": 3.45, "highest_NQR_line_MHz": 1.01}, "O12": {"Vzz_1e21_V_per_m2": 9.88, "asymmetry": 0.14, "isotope": "17O", "quadrupole_coupling_size_MHz": 6.11, "highest_NQR_line_MHz": 1.83}, "O13": {"Vzz_1e21_V_per_m2": 5.83, "asymmetry": 0.49, "isotope": "17O", "quadrupole_coupling_size_MHz": 3.61, "highest_NQR_line_MHz": 1.04}, "O14": {"Vzz_1e21_V_per_m2": 7.02, "asymmetry": 0.13, "isotope": "17O", "quadrupole_coupling_size_MHz": 4.35, "highest_NQR_line_MHz": 1.3}, "O15": {"Vzz_1e21_V_per_m2": 8.81, "asymmetry": 0.29, "isotope": "17O", "quadrupole_coupling_size_MHz": 5.45, "highest_NQR_line_MHz": 1.61}, "O16": {"Vzz_1e21_V_per_m2": -7.45, "asymmetry": 0.96, "isotope": "17O", "quadrupole_coupling_size_MHz": 4.61, "highest_NQR_line_MHz": 1.23}}}, "ground_state": {"method": "r²SCAN", "program": "dft", "energy_above_hull_meV_per_atom": 57, "magnetic_order": "none"}, "notes_on_the_results": {"notes": ["By Löwdin's projections, Al1's p orbital along the axis of Vzz holds 0.36 electrons, and the two across it 0.39 each on average; Al2's p orbital along the axis of Vzz holds 0.34 electrons, and the two across it 0.39 each on average. These counts move charge from anions to cations, so they compare only between sites with like neighbours, and to about 0.03 electron. In our tests an imbalance of under 0.2 electron followed the gradient poorly.", "Where the asymmetry is near 1, Vzz's sign and axis say little."]}, "run_times": {"this_property": ["r²SCAN single point with electric field gradients (25 atoms, 128 k-points): 17 s on 16 vCPUs (AMD EPYC).", "r²SCAN single point (25 atoms, 128 k-points): 27 s on 16 vCPUs (AMD EPYC).", "Together these used 12 vCPU-minutes."]}}